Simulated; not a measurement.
{"formula": "Ba2Cu3RhF12", "space_group": "R-3m", "property": "Bader charges", "method": {"name": "r²SCAN+U (U = 3 eV on Cu), with Bader's analysis of the density", "program": "our DFT code", "known_error": "In our tests on over 100 crystals, our DFT code's and VASP's mean charges of an element differed by 0.01 e in the median, and by about 0.3 e at most, in perchlorates, where our DFT code's match a calculation with all the electrons."}, "notes": ["A Bader charge is not an oxidation state: in a salt it's usually smaller, and in an alloy it also counts how the atoms share the space.", "Our own script averages the atoms' charges, and gives any maximum of the density on a bond between two like atoms of a non-metal or metalloid to those atoms.", "Electrons between the atoms, as in an electride, count as an atom's unless the density has a maximum there.", "The remaining notes are on the crystal's structure and ground state.", "r²SCAN+U can choose the wrong magnetic order, or give one to a crystal that really has none."], "caution": "The crystal's structure or ground state is in some doubt; see the notes after the results.", "structure": {"cell": {"a": 5.849, "c": 26.5}, "sites": [["Ba", "6c", 0, 0, 0.3835], ["Cu", "9d", 0.5, 0, 0.5], ["Rh", "3a", 0, 0, 0], ["F", "18h", 0.1578, 0.8422, 0.2045], ["F", "18h", 0.1658, 0.8342, 0.9608]], "relaxed_in": "r²SCAN+U (U = 3 eV on Cu)", "starting_structure": "a calculated one from the Alexandria database"}, "values": {"mean_charges_e": {"Ba": 1.77, "Cu": 1.14, "Rh": 1.59, "F": -0.71}, "mean_basin_volumes_Å3": {"Ba": 23.6, "Cu": 13.1, "Rh": 11.8, "F": 13.6}}, "ground_state": {"method": "r²SCAN+U", "program": "our DFT code", "energy_above_hull_meV_per_atom": 135, "magnetic_order": "ferromagnetic", "kind_of_order_is_decided_in_this_method": false}, "notes_on_the_results": {"notes": ["The remaining notes are on the crystal's structure and ground state.", "The magnetic order is undecided, since the lowest states are too close to rank with confidence.", "The ground state's Fermi level lies less than 0.1 eV above a gap of about 0.8 eV, with 1 electron between them for every 18 atoms, and about 0.4 eV below a gap of about 1.5 eV, with 2 holes between them for every 18 atoms.", "The crystal comes out as a metal with its U, which suits insulators: a U favours moments, and an order of charges or orbitals that would open a gap can be missed."]}, "run_times": {"this_property": ["Our DFT code, r²SCAN+U single point with Bader charges (18 atoms, 392 k-points, spin-polarised): 39 s on 16 vCPUs (AMD EPYC)."]}}